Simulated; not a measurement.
{"formula": "CaTa4O11", "space_group": "P6_322", "property": "a calculation that gave no result", "of": {"calculation": "a search for hops in a learned potential", "settings": {"ion": "O", "by": "interstitial"}}, "method": {"name": "a search for hops in a learned potential, for the crystal as relaxed in r²SCAN", "program": "UPET 0.3.1, and the DFT code"}, "notes": ["The remaining notes are on the crystal's structure and ground state.", "In a wide-gap oxide of Ti, V, Nb, Ta, Mo or W, the gap in r²SCAN is typically 0 to 15% below the measured edge of absorption, by our tests.", "With spin–orbit coupling a gap in r²SCAN is usually too narrow, so it needn't be nearer the real one than the gap without."], "caution": "Some of these results are doubtful; see the notes after them.", "structure": {"cell": {"a": 6.222, "c": 12.287}, "sites": [["Ca", "2c", "1/3", "2/3", 0.25], ["Ta", "2d", "1/3", "2/3", 0.75], ["Ta", "6g", 0.6414, 0, 0], ["O", "4f", "1/3", "2/3", 0.034], ["O", "6g", 0.2457, 0, 0], ["O", "12i", 0.0545, 0.4343, 0.6557]], "relaxed_in": "r²SCAN", "starting_structure": "a measured one from the Crystallography Open Database"}, "ground_state": {"method": "r²SCAN", "program": "dft", "energy_above_hull_meV_per_atom": 0, "magnetic_order": "none"}, "notes_on_the_results": {"notes": ["No barrier is given for interstitial O, since the search in the learned potential failed to reach the saddle of a hop that may decide the barrier, and a second search, in PET-OMat, gave no sound path either. So DFT had no sound path to calculate. The search ran in the learned potential PET-MAD, in a supercell of 96 atoms that repeats every 10.8 Å, with the crystal's lattice held. The interstitial and its saddles were then relaxed again in a cell of 288 atoms (16.3 Å), whose energies are given. The potential has no notion of charge. The interstitial can rest in several forms. Form A is at (0.05, 0.29, 0.33), with 1 Ta at 2.12 Å and 1 O at 1.48 Å. Form B, which is 0.42 eV higher, is a pair of O atoms 1.50 Å apart that share one O2 site. Form C, which is 0.47 eV higher, is at (0.09, 0.24, 0.11), with 1 Ta at 1.99 Å and 1 O at 1.46 Å. Energies are counted from the interstitial's lowest form. The interstitial's lowest hops are one from form A to form C, in which 2 atoms move together, by 2.68 and 1.05 Å, with its saddle at 0.47 eV; one from form B to form C, of 0.78 Å, at 0.58 eV; one from form C to form C, of 2.23 Å in the ab plane, at 0.78 eV (1.70 in the smaller cell); one from form A to form B, in which 3 atoms move together, by 3.18, 2.67 and 0.80 Å, at 0.83 eV (1.38 in the smaller cell); one from form C to form C, of 4.29 Å, at 1.37 eV. Of 80 candidate hops, 10 were followed to a saddle. As the potential relaxes them, without DFT, the hops that it followed to a saddle cross the crystal in all three directions at 0.83 eV, which fails a check and may be far off. That figure doesn't count as a value. Halfway along, and roughly relaxed by the potential in the smaller cell, 2 hops whose saddles weren't reached lie at 0.02 eV and 1.04 eV. The search broke down there, so that is no result. Their bands had their highest images at 12.42 eV and 6.70 eV when given up, which is no result either. The search was then repeated with PET-OMat as the potential. As the potential relaxes them, without DFT, the hops that it followed to a saddle cross the crystal in all three directions at 1.07 eV, which fails a check and may be far off. That figure doesn't count as a value. Halfway along, and roughly relaxed by the potential in the smaller cell, 2 hops whose saddles weren't reached lie at 0.04 eV and 0.70 eV. The search broke down there, so that is no result. Their bands had their highest images at 12.52 eV and 4.26 eV when given up, which is no result either. Every barrier, place, length and energy here, but the perfect crystal's, comes from structures that the learned potential relaxed and DFT didn't. Fixed settings of the search for hops, unless a run says otherwise: BFGS relaxes the defect's forms to 0.015 eV/Å or for 150 steps, whichever comes first. A band starts with 5 to 9 images between its ends, and has springs of 1 eV/Å² and the improved tangent. FIRE moves it to 0.3 eV/Å or for 25 steps, and then, with its top image climbing and looser limits for the others, to 0.04 eV/Å or for 80 steps. A band that passes a resting place is split there. A top image that hasn't settled is then moved on its own, by BFGS. A hop is given up if its ends relax to other places, if over 0.12 eV/Å is left on its top image, or if an atom jumps over 2.2 Å between images. In a larger cell BFGS relaxes each form and saddle to 0.01 eV/Å or for 110 steps, with a saddle kept from moving along its band. Any band still running 120 minutes into the search is stopped, and so is any relaxation at 180 minutes. Within one search, any second potential only recalculates the energies, with no atom moved, and its figures aren't given here.", "In hindsight, the atoms don't move in step in the hop whose moves are 3.18, 2.67 and 0.80 Å, though they're said to move together. At the top of its path, at least one of them has under a third of the fastest one's pace, for the length of its move."]}, "run_times": {"this_calculation": ["The learned potential PET-MAD, relaxations and nudged elastic bands for an interstitial's hops (97 atoms, at least 10 paths, minima and saddles relaxed again with 289 atoms): 2.0 h on 16 vCPUs (Intel Xeon).", "The learned potential PET-OMat, relaxations and nudged elastic bands for an interstitial's hops (97 atoms, at least 22 paths, minima and saddles relaxed again with 289 atoms): 2.1 h on 16 vCPUs (Intel Xeon).", "Together these used 66 vCPU-hours."]}}